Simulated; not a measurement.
{"formula": "NaAlNpO5", "space_group": "C2/c", "property": "orbital make-up of the electronic states", "method": {"name": "r²SCAN+U (U = 1 eV on Np), with Löwdin's projections of the states", "program": "dft", "known_error": "We haven't tested it with a U on an f shell, and without a U another choice of orbitals often changes a share by 10 to 60% of itself, and typically moves a centre by 0.1 eV, or by 0.3 for an early metal's d and 0.7 for a metal's p."}, "notes": ["The DFT code projects the states on free atoms' orbitals, made orthogonal by Löwdin's method, and our own script averages over energy, so counts and shares are approximate.", "A shell's centre is the mean energy of the middle 80% of its filled states, over all its element's atoms, and its marks are the means around their 10% and 90% points. Its count includes its share of the bonds, so a formally empty shell has one too.", "What a shell has below the lowest energy that is counted, as in the 2s bands of N, O and F, is left out, so its count can be short.", "Energies are from the valence-band top, and states are counted down to −12 eV. A shell may have gaps between its marks, so its centre is a mean and needn't be a level. Weight in a distant band can pull a mark far out, and the centre too.", "The U lowers the filled states of the shell that it acts on and raises the empty ones, so these figures depend on its size.", "In reality the 5f states of Np are much changed by spin–orbit coupling and by correlation, which are left out, so their figures are only a rough guide.", "The shares of the highest filled and the lowest empty state are means over any states that are degenerate with them. Those within 0.3 eV can differ, since a flatter band nearby can outweigh that state.", "The rest of the states lies in shells that aren't named, such as most elements' outer s, or in no orbital, as between the atoms. Most metals' empty p shells aren't projected on, so their neighbours' counts and shares take in part of that weight.", "The d shell of Np is wide enough to take in part of the neighbours' states, so its weight in the filled states can be too high.", "The remaining notes are on the crystal's structure and ground state.", "The ground state's moments on neptunium are the spins alone, without the orbital moments that spin–orbit coupling brings. The real moments on neptunium, and their order, may be quite different, or they may vanish.", "With spin–orbit coupling a gap in r²SCAN+U is usually too narrow, so it needn't be nearer the real one than the gap without.", "r²SCAN+U can choose the wrong magnetic order, or give one to a crystal that really has none."], "caution": "The crystal's structure or ground state is in some doubt; see the notes after the results.", "structure": {"cell": {"a": 6.933, "b": 9.119, "c": 7.785, "beta": 115.43}, "sites": [["Na", "4e", 0, 0.3373, 0.25], ["Al", "4e", 0, 0.6871, 0.25], ["Np", "4a", 0, 0, 0], ["O", "4e", 0, 0.0837, 0.25], ["O", "8f", 0.1061, 0.2004, 0.6269], ["O", "8f", 0.1912, 0.4343, 0.9092]], "relaxed_in": "r²SCAN+U (U = 1 eV on Np)", "starting_structure": "a calculated one from the Alexandria database"}, "values": {"filled_shells": {"Al 3p": {"electrons_per_atom": 0.6, "centre_eV": -2.96, "lower_mark_eV": -4.0, "upper_mark_eV": -1.2}, "Np 6d": {"electrons_per_atom": 1.7, "centre_eV": -3.11, "lower_mark_eV": -4.3, "upper_mark_eV": -1.8}, "Np 5f": {"electrons_per_atom": 3.5, "centre_eV": -1.33, "lower_mark_eV": -2.9, "upper_mark_eV": -0.2}, "O 2p": {"electrons_per_atom": 4.8, "centre_eV": -1.96, "lower_mark_eV": -3.9, "upper_mark_eV": -0.4}}, "shares_within_0.3_eV_of_the_valence_band_top_percent": {"O 2p": 59, "Np 5f": 37, "the rest": 4}, "shares_within_0.3_eV_of_the_conduction_band_bottom_percent": {"Np 5f": 88, "O 2p": 9, "the rest": 2}, "shares_of_the_highest_filled_state_percent": {"O 2p": 92, "Np 5f": 3, "the rest": 5}, "shares_of_the_lowest_empty_state_percent": {"Np 5f": 93, "O 2p": 4, "the rest": 3}}, "ground_state": {"method": "r²SCAN+U", "program": "dft", "energy_above_hull_meV_per_atom": 82, "magnetic_order": "antiferromagnetic"}, "notes_on_the_results": {"notes": ["The remaining notes are on the crystal's structure and ground state.", "The electrons with a U may settle in several states, and this is the lowest that a search found in this cell."]}, "run_times": {"this_property": ["r²SCAN+U single point with density of states (32 atoms, 48 k-points, 432-point k-mesh for the density of states, spin-polarised): 2.5 min on 16 vCPUs (Intel Xeon)."]}}